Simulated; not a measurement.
{"formula": "Ba3Ti2VO9", "space_group": "C2/m", "property": "magnetic ground state among collinear orders", "method": {"name": "r²SCAN+U (U = 1.4 eV on Ti and 1 eV on V)", "program": "dft", "known_error": "On oxides and halides with a U in our tests, it told rightly whether a magnet has a net moment or is an antiferromagnet in 158 of 184, missed measured ordered moments by 0.3 μB on average, and gave an order to 10 of 11 that really have none. Its competing phases and elements may have used one too. Put on one zero, their energies agreed within 0.13 meV per atom in nine of ten, but about one magnetic run in fifty ended in another state."}, "notes": ["The moments are spins alone, and a site's is that within a sphere whose radius is about 0.4 of its atom's shortest bond.", "A label such as O3 counts that element's sites, in the structure's order.", "A U can give moments to a compound with one d electron that really has none, as it does the metal SrVO₃, and VO₂, whose ions really pair.", "With a U, an order of the d orbitals can distort a crystal far more than it really does."], "caution": "Some of these results are doubtful; see the notes after them.", "structure": {"cell": {"a": 9.744, "b": 5.663, "c": 6.913, "beta": 90.57}, "sites": [["Ba", "2a", 0, 0, 0], ["Ba", "4i", 0.3329, 0, 0.3345], ["Ti", "4i", 0.3378, 0, 0.8335], ["V", "2c", 0, 0, 0.5], ["O", "2b", 0, 0.5, 0], ["O", "4e", 0.25, 0.25, 0], ["O", "4i", 0.1544, 0, 0.6586], ["O", "8j", 0.0875, 0.2549, 0.3312]], "relaxed_in": "r²SCAN+U (U = 1.4 eV on Ti and 1 eV on V)", "starting_structure": "a calculated one from the Alexandria database"}, "values": {"magnetic_order": "antiferromagnetic", "kind_of_order_is_decided_in_this_method": true, "net_moment_μB_per_formula_unit": 0.0, "site_moments_μB": {"V": [0.78, -0.78], "O3": [0.05, -0.05]}, "list_of_orders": [{"order": "the ground state's order (spins opposed in half of the V–V pairs at 5.64 Å, all at 5.66 Å and all at 6.91 Å)", "energy_meV_per_magnetic_atom": -9.5}, {"order": "spins opposed in half of the V–V pairs at 5.64 Å, all at 5.66 Å and none at 6.91 Å", "energy_meV_per_magnetic_atom": -9.5}, {"order": "spins opposed in none of the V–V pairs at 5.64 Å, none at 5.66 Å and all at 6.91 Å", "energy_meV_per_magnetic_atom": -0.8}, {"order": "spins opposed in all of the V–V pairs at 5.64 Å, none at 5.66 Å and none at 6.91 Å", "energy_meV_per_magnetic_atom": -0.6}, {"order": "parallel spins", "energy_meV_per_magnetic_atom": 0}]}, "ground_state": {"method": "r²SCAN+U", "program": "dft", "energy_above_hull_meV_per_atom": 29}, "notes_on_the_results": {"notes": ["By their coarse meshes of k-points, the list's energies can be several meV off.", "The crystal's relaxation began in space group P-3m1 with 15 atoms in the primitive cell, and didn't keep that symmetry.", "The lowest calculated mixture of competing phases rests on the fitted energy of V, with which that metal's compounds are usually off by 0.1 eV for each of its atoms, and seldom by over 0.3. Alloys and other metal-rich compounds of V are left out in r²SCAN+U, and one of them might lower the mixture.", "Spins are opposed in half of the V–V pairs at 5.64 Å and in all at 5.66 Å. The spins form alternating (−1 1 1) layers, 4.0 Å apart.", "This is the lowest state found from seven collinear starts. The list's distances and energies, per V, are from rougher runs with fewer k-points, on the structure relaxed from parallel spins. With the two compared states relaxed and with the full k-points, this state lies 9.6 meV per V below parallel spins. The list leaves out further states, from +0.2 up.", "The electrons with a U may settle in several states, and this is the lowest that a search found in this cell. The orbitals with a U have less symmetry than the starting structure, and the atoms were free to follow. A run that starts from free atoms' orbitals, with high parallel spins, ends instead in a metal. That lies 13 meV per atom above the lowest state that a search of the orbitals finds, with both on a starting guess that a learned potential had relaxed and DFT hadn't."]}}